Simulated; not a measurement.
{"formula": "ZrTiMn", "space_group": "Imma", "property": "plasma frequency and Fermi velocity", "method": {"name": "r²SCAN", "program": "The DFT code and BoltzTraP2 26.3.1", "known_error": "In our tests on 28 metals, its plasma frequencies missed the measured ones by 13% in the median and were mostly too high, most of all in the magnets Fe and FeSn, at 1.7 and 2.6 times the measured."}, "notes": ["BoltzTraP2 interpolated the bands from 1963 irreducible k-points. The sums over the Fermi surface are at 300 K, without spin–orbit coupling. The plasma frequency is Drude's, unscreened. All electrons are taken to have one mean free path λ, which isn't calculated. Correlations that make electrons heavier are left out.", "These are the figures of the magnetic order that is given, and can change much with that order.", "The remaining notes are on the crystal's structure and ground state.", "r²SCAN can give a metal moments that are too large, or that the real one lacks, and can choose the wrong order.", "r²SCAN's large moments on Mn made several metals' volumes over 5% too large in our tests."], "values": {"plasma_frequency_eV": 2.37, "rms_fermi_velocity_1e5_m_per_s": 1.97, "resistivity_times_mean_free_path_1e-16_ohm_m2": 20.4, "lowest_plasma_frequency_eV": 2.1, "highest_plasma_frequency_eV": 2.68, "resistivity_times_mean_free_path_along_best_axis_1e-16_ohm_m2": 17.5, "resistivity_times_mean_free_path_along_worst_axis_1e-16_ohm_m2": 23.5, "spin_polarisation_of_current_percent": 26}, "structure": {"cell": {"a": 5.392, "b": 5.388, "c": 7.537}, "sites": [["Zr", "4e", 0, 0.25, 0.6216], ["Ti", "4a", 0, 0, 0], ["Mn", "4c", 0.25, 0.25, 0.25]], "relaxed_in": "r²SCAN", "starting_structure": "a calculated one from the Alexandria database"}, "ground_state": {"method": "r²SCAN", "program": "dft", "energy_above_hull_meV_per_atom": 10, "magnetic_order": "ferrimagnetic"}, "notes_on_the_results": {"notes": ["The plasma frequency is 2.68 eV along a, 2.31 along c and 2.10 along b, with a root mean square of 2.37.", "The resistivity times λ is 17.5 × 10⁻¹⁶ Ω m² along a, 21.1 along c and 23.5 along b, with a harmonic mean of 20.4.", "The mean plasma frequency is 1.88 eV for the majority spin and 1.44 eV for the minority spin, which add in squares. In these sums the two spins have 0.30 and 0.71 states per eV and atom, with root-mean-square velocities of 2.89 and 1.43 × 10⁵ m/s. With one relaxation time, the current's spin polarisation is 26%, in favour of the majority spin."]}, "run_times": {"this_property": ["r²SCAN single point with band energies, 9 runs (6 atoms, 9×9×9 k-mesh, spin-polarised): from 13 s (bands at 125 k-points) to 23 s (bands at 320 k-points) on 16 vCPUs, summing to 2.7 min.", "BoltzTraP2, band interpolation and Boltzmann transport, 4 runs (6 atoms, 13 bands): from 5 s (280 irreducible k-points) to 22 s (1,963 irreducible k-points) on 4 vCPUs (Intel Xeon), summing to 40 s.", "Together these used 46 vCPU-minutes."]}}